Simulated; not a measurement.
{"formula": "NiZrF6", "space_group": "R-3", "property": "band gap and magnetic moments under pressure", "method": {"name": "r²SCAN+U (U = 2.4 eV on Ni), from cells of slightly less and more volume with the shape and atoms relaxed, at 0 K", "program": "dft", "known_error": "In our tests of r²SCAN on nine mostly stiff crystals without moments, the gap's dE/d ln V was on average 1.0 eV from the measured one and its dE/dP 7 meV per GPa, though a soft crystal's error per GPa can be many times that, and those tests say nothing of a magnet's slopes."}, "notes": ["The remaining notes are on the crystal's structure and ground state.", "In our tests on five chlorides and bromides, the gap in r²SCAN with a U was up to 1.5 eV too narrow. We have tested no fluoride, whose gap may be several eV too narrow.", "r²SCAN+U can choose the wrong magnetic order, or give one to a crystal that really has none."], "caution": "Some of these results are doubtful; see the notes after them.", "values": {"gap_slope_with_pressure_meV_per_GPa": -52.3, "gap_slope_with_log_volume_eV": 0.47, "least_direct_gap_slope_with_log_volume_eV": 0.42, "log_moment_slope_with_log_volume": -0.01, "hydrostatic_bulk_modulus_GPa": 9.0}, "structure": {"cell": {"a": 5.345, "c": 13.961}, "sites": [["Ni", "3a", 0, 0, 0], ["Zr", "3b", 0, 0, 0.5], ["F", "18f", 0.0022, 0.4003, 0.7499]], "relaxed_in": "r²SCAN+U (U = 2.4 eV on Ni)", "starting_structure": "a guess, made by putting other elements into another crystal's structure, and relaxing or resizing it with learned potentials"}, "ground_state": {"method": "r²SCAN+U", "program": "dft", "energy_above_hull_meV_per_atom": 19, "band_gap_eV": 5.43, "magnetic_order": "antiferromagnetic"}, "notes_on_the_results": {"notes": ["With 2% less and more volume (steps of 0.02 in ln V), and the shape and atoms relaxed, in the same magnetic order, the pressure changes by +0.20 and −0.16 GPa, which is a bulk modulus of 9.0 GPa. Each 1% of volume changes a by 0.54% and c by −0.09%.", "The r²SCAN+U gap changes by −8 meV when squeezed and by +10 meV when stretched, so dE/d ln V is 0.47 eV and dE/dP is −52.3 meV per GPa.", "The least direct gap changes by −8 meV when squeezed and by +9 meV when stretched, so its dE/d ln V is 0.42 eV and its dE/dP is −46.8 meV per GPa.", "The integral of the spin density's size, which is 0.25 μB per atom, changes by +0.02% when squeezed and by −0.02% when stretched, so d ln m/d ln V is −0.01.", "A slope of under 1 eV in the volume is within the method's error, so even its sign is unsure."]}, "run_times": {"this_property": ["r²SCAN+U relaxation in a fixed cell, 9 runs (16 atoms, 168 k-points, spin-polarised): from 26 s (1 step) to 76 s (4 steps) on 16 vCPUs (AMD EPYC), summing to 7.6 min.", "r²SCAN+U single point with band energies, 3 runs (16 atoms, 168 k-points, bands at 53 k-points, spin-polarised): 18 to 25 s each on 16 vCPUs (AMD EPYC), summing to 65 s.", "Together these used 2.3 vCPU-hours."]}}